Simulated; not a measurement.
{"step": "CH3CO* → CH3C* + O*", "face": "Ni(111)", "about": "Part of a network of reactions for the thermal atomic layer deposition of Ni on itself. The slab was cut from the crystal at rev-vdW-DF2's lattice (a = 3.497 Å), and is 6.1 Å thick, with its lowest 50% of atoms held. It's a magnet in rev-vdW-DF2, with up to 0.7 μB on an atom, and the learned potentials that proposed its structures take no spin. In rev-vdW-DF2's tests of this slab with Cl, CO and an adatom, a finer k-mesh than the energies' moved an energy of adsorption by up to 0.01 eV (0.8%), a wider cell (where the site was the same) by 0.007 eV (0.4%), and more held layers by 0.01 eV (0.6%), where the percentages are of those energies' mean size. r²SCAN+rVV10 makes the clean slab a stronger magnet than rev-vdW-DF2 does (0.81 μB an atom against 0.65), and can stand apart on it: counted from CH₄ and H₂, it puts a C atom 0.48 eV higher, against at most 0.13 on the pure metals without spin.", "method": "Plane-wave PAW DFT in our DFT code. rev-vdW-DF2 made the structures and vibrations, from starts that learned potentials proposed, and r²SCAN+rVV10, optB88-vdW and RPBE are single points on those structures. optB88-vdW is close kin to rev-vdW-DF2, so their agreement shows little, and RPBE has no dispersion, so it binds large fragments too weakly. A star marks what is adsorbed. Each fragment is alone in its cell on a clean face, where a film that grows is crowded and rough. Energies are electronic, with no zero-point energy unless they say so. The slab is Ni64, with its lowest 32 atoms held, in a cell of 0.85 nm² by 22.5 Å, with a dipole correction. Its k-mesh is 2×2 shifted for structures and 3×3 shifted for energies, which are extrapolated from a Gaussian smearing of 0.2 eV. Each energy had a search for lower electronic states. rev-vdW-DF2's also tested for a magnet, and the other methods have spin only where it found one. Wavenumbers are with the slab held still, so by the reduced mass the stretch of a bond to one of its atoms is too low, by up to about half where that atom is much the lighter. Reactants and products are each at their lowest found, and apart, from runs that aren't among those timed here. Atoms count as bonded within 1.22 times the sum of their covalent radii plus 0.1 Å, and hollows of different stacking aren't told apart.", "search": "The learned potential PET-MAD began 18 scans and 40 guesses with the bonds half made, and refined the lowest, which it also tried at 24 other places. Another learned potential climbed from 32 copies of the lowest tops. DFT tried 4 of the lowest paths, and a lower one may exist. Moves between sites and conformers are taken to be faster than the step. One calculator jumped between all these structures, which is the likely cause of any warning on its trajectory's energy.", "known_errors": ["Against 15 barriers of small molecules on Ru, Rh, Ir and NiAl, derived from measurements (three are those of functionals that match molecular beams, one of them RPBE), the mean absolute error was 0.41 eV (46% of the mean size) in rev-vdW-DF2, 0.50 (55%) in r²SCAN+rVV10, 0.35 (39%) in optB88-vdW and 0.16 (18%) in RPBE. On average rev-vdW-DF2 put the 7 from the gas 0.56 eV (77%) too low, the 5 splittings on the surface 0.29 eV (31%) too low and the 3 recombinations 0.28 eV (22%) too high. In rev-vdW-DF2, 29 differences between them of over 0.2 eV (0.87 on average) were 58% off, and 86% had the right sign. So rev-vdW-DF2 missed our pass mark (0.2 eV and 25%, with differences under 50% off and 85% right in sign). RPBE met it. Trends between faces are barely tested. No measured case had a halogen, a precursor or a large ligand, or was on Mo or a silicide.", "A random 162 steps were searched again on PET-MAD alone, about three times as hard and from another seed. In rev-vdW-DF2 its top was over 0.1 eV lower (about 14% of a typical barrier) in 24, and that much higher in 11. Only 10 of the lower ones were converged saddles that lead to the products, and those were at most 0.5 eV lower.", "As a test of the program alone, VASP made r²SCAN+rVV10 single points on the same structures for 1099 steps of smaller fragments without spin. Its barriers differed from our DFT code's by a mean 0.004 eV (0.6% of their mean size), and by at most 0.03."], "outcome": "The top is a saddle that was converged on DFT's forces, with a negative curvature along its mode. DFT relaxations from its two sides gave the structures before and after it. Those could stop at 0.05 eV/Å, so either may be a shelf and no true minimum.", "top_above_the_reactants_eV": {"rev-vdW-DF2": 0.93, "r²SCAN+rVV10": 0.85, "optB88-vdW": 0.96, "RPBE": 1.08, "range": "0.23 eV, 24% of their mean size (0.11 eV without RPBE)"}, "reaction_energy_eV": {"rev-vdW-DF2": -0.52, "r²SCAN+rVV10": -0.54, "optB88-vdW": -0.49, "RPBE": -0.42, "range": "0.12 eV, 24% of their mean size (0.05 eV without RPBE)", "signs": "agree"}, "rates": {"about": "By transition-state theory, at kT/h over the highest in free energy of the top and the two sides, with no tunnelling, diffusion or count of equivalent paths. Where two fragments meet, a constant is per site, and is to be multiplied by both coverages. The adsorbate's atoms vibrate harmonically on a rigid slab, with imaginary modes and those under 50 cm⁻¹ raised to that, which understates the entropy of what is loosely bound.", "°C": [200, 300, 400], "forward": {"rev-vdW-DF2_zero_point_change_to_the_top_eV": -0.04, "rev-vdW-DF2_prefactor_over_the_top_at_300_°C_per_s": "2.7e+12", "log10_rate_constant_per_s": {"rev-vdW-DF2": [2.9, 4.6, 5.8], "r²SCAN+rVV10": [3.8, 5.3, 6.4], "optB88-vdW": [2.6, 4.3, 5.5], "RPBE": [1.3, 3.3, 4.7], "range": [2.5, 2.0, 1.7], "range_without_RPBE": [1.2, 1.0, 0.9]}}, "backward": {"rev-vdW-DF2_zero_point_change_to_the_top_eV": -0.02, "rev-vdW-DF2_prefactor_over_the_top_at_300_°C_per_s": "6.9e+12", "log10_rate_constant_per_s": {"rev-vdW-DF2": [-2.4, 0.3, 2.2], "r²SCAN+rVV10": [-1.7, 0.9, 2.7], "optB88-vdW": [-2.4, 0.3, 2.2], "RPBE": [-2.9, -0.1, 1.8], "range": [1.2, 1.0, 0.9], "range_without_RPBE": [0.7, 0.6, 0.5]}}}, "in_rev-vdW-DF2": {"apart": {"CH3CO*": "C to 2 Ni; O to 1 Ni", "CH3C*": "C to 3 Ni", "O*": "O to 3 Ni"}, "along_the_path": {"before": {"eV_against_the_top_on_the_structures_mesh": -0.92, "parting_C5–O6_Å": 1.29, "bonded": "C to 2 Ni; O to 1 Ni"}, "top": {"eV_against_the_top_on_the_structures_mesh": 0.0, "parting_C5–O6_Å": 1.78, "bonded": "C to 3 Ni; O to 3 Ni"}, "after": {"eV_against_the_top_on_the_structures_mesh": -1.29, "parting_C5–O6_Å": 2.81, "bonded": "C to 3 Ni; O to 3 Ni"}}, "at_the_top": {"bonds_to_the_slab_Å": {"C5–Ni(s)": [1.82, 1.85, 2.36], "O6–Ni(s)": [1.86, 1.94, 2.04]}, "own_bonds_Å": {"C1–H2": 1.1, "C1–H3": 1.1, "C1–H4": 1.1, "C1–C5": 1.48}, "bader_charge_e": -0.83, "bader_charges_e": {"C1": 0.05, "H2": 0.04, "H3": 0.04, "H4": 0.05, "C5": -0.18, "O6": -0.83}, "work_function_eV": {"clean": 5.33, "with_it": 4.82}, "d_band_centre_of_the_bonded_atoms_when_clean_eV": -1.46, "moment_of_the_cell_μB": {"clean": 41.45, "with_it": 40.15}, "largest_move_of_a_slab_atom_Å": 0.15, "wavenumbers_cm-1": "514i 99 150 166 261 346 412 442 500 946 962 1122 1328 1389 1395 2925 2989 3004", "structure_Å": "C1 0.00 0.00 2.80; H2 0.50 -0.97 2.96; H3 -1.01 -0.04 3.23; H4 0.57 0.78 3.33; C5 -0.05 0.29 1.35; O6 -1.03 1.78 1.29; Ni(s) 1.25 0.47 0.08; Ni(s) 0.00 -1.68 0.06; Ni(s) -1.33 0.34 0.02; Ni(s) 0.06 2.64 0.05; Ni(s) -2.47 2.59 0.10"}}, "run_times": ["a search for a fragment's poses with the learned potential PET-MAD (70 atoms): 373 s on 16 vCPUs (Intel Xeon).", "a search for a step's saddles with the learned potential PET-MAD (70 atoms): 583 s on 16 vCPUs (Intel Xeon).", "rev-vdW-DF2 search for a saddle and its ends in our DFT code, with the learned potential PET-MAD choosing the steps, 2 runs (70 atoms): 568 to 1,371 s each on 16 vCPUs (AMD EPYC).", "rev-vdW-DF2 relaxation of a slab in our DFT code (64 atoms): 78 s on 16 vCPUs (AMD EPYC).", "rev-vdW-DF2 single point on a slab in our DFT code, with a search for lower electronic states, 3 runs (64 to 70 atoms): 145 to 192 s each on 16 vCPUs (AMD EPYC, Intel Xeon).", "r²SCAN+rVV10 single point on a slab in our DFT code, with a search for lower electronic states, 2 runs (64 to 70 atoms): 392 to 550 s each on 16 vCPUs (AMD EPYC, Intel Xeon).", "optB88-vdW single point on a slab in our DFT code, with a search for lower electronic states, 2 runs (64 to 70 atoms): 158 to 239 s each on 16 vCPUs (AMD EPYC, Intel Xeon).", "RPBE single point on a slab in our DFT code, with a search for lower electronic states, 2 runs (64 to 70 atoms): 151 to 316 s each on 16 vCPUs (AMD EPYC, Intel Xeon).", "searches for saddles and their ends with a learned potential, and not DFT (70 atoms): 19 s on one shared H100.", "rev-vdW-DF2 force constants of an adsorbate by finite differences in our DFT code (70 atoms): 679 s on 16 vCPUs (AMD EPYC)."]}